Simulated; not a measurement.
{"formula": "LiCrGe2O6", "space_group": "P2_1/c", "property": "the elastic constants, and the bulk, shear and Young's moduli", "method": {"name": "small strains, starting from the crystal as relaxed in vdW-DF-cx", "program": "VASP 6.6.1", "run_in": "vdW-DF-cx", "as_run": ["VASP strained the relaxed crystal, in vdW-DF-cx."], "in_general": "The cell is strained slightly along each independent direction, its atoms are relaxed, and the elastic constants are read from the stresses, in the ground state's own method and magnetic order. The moduli are Hill's means for a dense polycrystal at 0 K. They say how a perfect crystal gives at first, and nothing of when it yields or breaks. Our DFT code, VASP or ABINIT gives the forces and stresses, and our own scripts fit the constants to them. Outside our DFT code they also relax the atoms, and they correct VASP's stress for its cutoff."}, "notes": ["VASP strained the relaxed crystal, in vdW-DF-cx."], "values": {"bulk_modulus_in_GPa": 109, "shear_modulus_in_GPa": 57, "Young's_modulus_in_GPa": 146}, "structure": {"cell": {"a": 9.597, "b": 8.689, "c": 5.321, "beta": 103.08}, "sites": [["Li", "4e", 0.2421, 0.0142, 0.4558], ["Cr", "4e", 0.2481, 0.6609, 0.4558], ["Ge", "4e", 0.0546, 0.1578, 0.8303], ["Ge", "4e", 0.4549, 0.1542, 0.2235], ["O", "4e", 0.1142, 0.1829, 0.1696], ["O", "4e", 0.1324, 0.5067, 0.2399], ["O", "4e", 0.136, 0.6671, 0.7364], ["O", "4e", 0.3555, 0.6644, 0.1777], ["O", "4e", 0.3822, 0.2052, 0.4916], ["O", "4e", 0.3875, 0.5302, 0.6652]], "relaxed_in": "vdW-DF-cx", "starting_structure": "a measured one from the Crystallography Open Database"}, "notes_on_the_results": {"notes": ["Elastic constants in GPa (atoms relaxed under strains of about 1%, x along a and y in the plane of a and b): C₁₁ = 191, C₁₂ = 86.8, C₁₃ = 73.9, C₂₂ = 174, C₂₃ = 65.7, C₃₃ = 171, C₄₄ = 56.4, C₅₅ = 66.8, C₆₆ = 63.5, C₁₅ = 9.2, C₂₅ = 5.3, C₃₅ = −3.3, C₄₆ = 6.6.", "A polycrystal, by Hill's mean: bulk modulus 109 GPa, shear modulus 57.3 GPa, Young's modulus 146 GPa, Poisson's ratio 0.28."]}, "run_times": {"this_calculation": ["The learned potential PET-OMat, finite-difference Hessian to precondition DFT's relaxation, 9 runs (40 atoms): 22 to 35 s each on 4 vCPUs (AMD EPYC), summing to 4.1 min.", "VASP, vdW-DF-cx relaxation in a fixed cell for the elastic constants, 9 runs (40 atoms, 54 k-points, spin-polarised): from 23 min (2 steps) to 59 min (5 steps) on 32 vCPUs, summing to 6.3 h.", "Together these used 201 vCPU-hours."]}}